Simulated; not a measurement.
{"formula": "HoCoC", "space_group": "P4_2/mmc", "property": "plasma frequency and Fermi velocity", "method": {"name": "r²SCAN", "program": "Our DFT code and BoltzTraP2 26.3.1", "known_error": "In our tests on 28 metals, its plasma frequencies missed the measured ones by 13% in the median and were mostly too high, most of all in the magnets Fe and FeSn, at 1.7 and 2.6 times the measured."}, "notes": ["BoltzTraP2 interpolated the bands from 380 irreducible k-points. The sums over the Fermi surface are at 300 K, without spin–orbit coupling. The plasma frequency is Drude's, unscreened. All electrons are taken to have one mean free path λ, which isn't calculated. Correlations that make electrons heavier are left out.", "These are the figures of the magnetic order that is given, and can change much with that order.", "The remaining notes are on the crystal's structure and ground state.", "Ho is calculated as trivalent, with its 4f electrons held in the core, so their moment and levels are left out. Its PAW file is pslibrary's, regenerated with an added f projector that was set by agreement with VASP.", "r²SCAN can give a metal moments that are too large, or that the real one lacks, and can choose the wrong order."], "caution": "Some of these results are doubtful; see the notes after them.", "values": {"plasma_frequency_eV": 0.96, "rms_fermi_velocity_1e5_m_per_s": 1.51, "resistivity_times_mean_free_path_1e-16_ohm_m2": 85.5, "lowest_plasma_frequency_eV": 0.84, "highest_plasma_frequency_eV": 1.01, "resistivity_times_mean_free_path_along_best_axis_1e-16_ohm_m2": 80.5, "resistivity_times_mean_free_path_along_worst_axis_1e-16_ohm_m2": 97.9}, "structure": {"cell": {"a": 3.619, "c": 6.843}, "sites": [["Ho", "2e", 0, 0, 0.25], ["Co", "2b", 0.5, 0.5, 0], ["C", "2c", 0, 0.5, 0]], "relaxed_in": "r²SCAN", "starting_structure": "a calculated one from the Materials Project"}, "ground_state": {"method": "r²SCAN", "program": "our DFT code", "energy_above_hull_meV_per_atom": 0, "magnetic_order_without_4f_moments": "antiferromagnetic"}, "notes_on_the_results": {"notes": ["The plasma frequency is 1.01 eV in the ab plane and 0.84 along c, with a root mean square of 0.96. On their own k-mesh, these sums have 0.23 states per eV and atom at the Fermi level.", "The resistivity times λ is 80.5 × 10⁻¹⁶ Ω m² in the ab plane and 97.9 along c, with a harmonic mean of 85.5.", "In this method it has few carriers, whose number rests on a slight overlap of the bands, so these figures are only rough."]}, "run_times": {"this_property": ["Our DFT code, r²SCAN single point with band energies, 7 runs (24 atoms, 245 k-points, spin-polarised): from 27 s (bands at 27 k-points) to 1.9 min (bands at 320 k-points) on 16 vCPUs (AMD EPYC), summing to 8.8 min.", "BoltzTraP2, band interpolation and Boltzmann transport, 4 runs (24 atoms, 16 bands): from 4 s (27 irreducible k-points) to 6 s (380 irreducible k-points) on 4 vCPUs (Intel Xeon), summing to 18 s.", "Together these used 2.4 vCPU-hours."]}}